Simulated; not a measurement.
{"formula": "CoNbS2", "space_group": "P2_1/c", "property": "Bader charges", "method": {"name": "r²SCAN, with Bader's analysis of the density", "program": "our DFT code", "known_error": "In our tests on over 100 crystals, our DFT code's and VASP's mean charges of an element differed by 0.01 e in the median, and by about 0.3 e at most, in perchlorates, where our DFT code's match a calculation with all the electrons."}, "notes": ["Sites are numbered by element in the order of the structure's list, and are given only where an element's atoms differ by 0.05 e or more.", "A Bader charge is not an oxidation state: in a salt it's usually smaller, and in an alloy it also counts how the atoms share the space.", "Our own script averages the atoms' charges, and gives any maximum of the density on a bond between two like atoms of a non-metal or metalloid to those atoms.", "Electrons between the atoms, as in an electride, count as an atom's unless the density has a maximum there.", "The remaining notes are on the crystal's structure and ground state.", "Without a U, r²SCAN can turn an insulating sulfide or selenide with moments into a metal, as r²SCAN did GaV₄S₈ in our tests, though most such metals had no gap in HSE06 either.", "r²SCAN can give a metal moments that are too large, or that the real one lacks, and can choose the wrong order.", "r²SCAN puts the magnetic metals Cr, Fe and Co too low in energy beside many of their compounds, so this crystal's energy above the hull may be too high."], "values": {"mean_charges_e": {"Co": 0.26, "Nb": 1.52, "S": -0.89}, "charges_of_unlike_sites_e": {"S1": -0.83, "S2": -0.94, "S3": -0.97, "S4": -0.84}, "mean_basin_volumes_Å3": {"Co": 11.2, "Nb": 13.0, "S": 18.9}}, "structure": {"cell": {"a": 5.699, "b": 12.952, "c": 8.804, "beta": 130.18}, "sites": [["Co", "4e", 0.2237, 0.1421, 0.3565], ["Co", "4e", 0.2386, 0.6398, 0.6072], ["Nb", "4e", 0.1767, 0.5642, 0.8727], ["Nb", "4e", 0.33, 0.063, 0.1266], ["S", "4e", 0.0947, 0.1985, 0.8735], ["S", "4e", 0.2186, 0.5732, 0.3724], ["S", "4e", 0.2976, 0.0779, 0.6238], ["S", "4e", 0.4014, 0.6991, 0.1222]], "relaxed_in": "r²SCAN", "starting_structure": "a calculated one from the Alexandria database"}, "ground_state": {"method": "r²SCAN", "program": "our DFT code", "energy_above_hull_meV_per_atom": 152, "magnetic_order": "antiferromagnetic"}, "notes_on_the_results": {"notes": ["The remaining notes are on the crystal's structure and ground state.", "The crystal's relaxation began in space group Pnma with 16 atoms in the primitive cell, and didn't keep that symmetry.", "Against the structure on which the magnetic orders were first compared, the lowest one's relaxation shifts atoms by up to 0.13 Å."]}, "run_times": {"this_property": ["Our DFT code, r²SCAN single point with Bader charges (64 atoms, 96 k-points, spin-polarised): 7.7 min on 16 vCPUs (Intel Xeon)."]}}